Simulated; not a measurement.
{"formula": "C8H8Cl2N4Zn", "space_group": "Ccce", "property": "one free layer's structure and bands, and the energy to peel it off the crystal", "method": {"name": "r²SCAN+rVV10, with HSE06 for the gap that is marked so", "program": "dft", "known_error": "In our tests its exfoliation energies lay within the wide scatter of measurements for three crystals and 35% under the one measurement for a fourth, the gaps of 11 monolayers were on average a fifth narrower than tunnelling spectra give on a substrate (which itself narrows them), and the ionisation energies of three dichalcogenides were within 0.15 eV of the usual values on a substrate, so that with the narrow gaps their affinities came out 0.4 to 0.6 eV too large, while wide-gap BN's ionisation energy was 1.5 eV too small. Those tests were all without HSE06."}, "notes": ["Energies are for each Å² that the layer has in the crystal.", "The layer's values leave out spin–orbit coupling.", "The shortest contact between the crystal's layers is H–H.", "The layer was relaxed with about 14 Å of vacuum between its images, keeping its symmetry, and wasn't tested for distortions or unstable vibrations.", "The space group and the ground state are the bulk crystal's, as are the sizes of the errors in the later notes, though their warnings about the method hold for the layer too.", "The remaining notes are on the crystal's structure and ground state.", "The gap in r²SCAN+rVV10 is typically 20 to 30% too narrow, by our tests."], "caution": "Some of these results are doubtful; see the notes after them.", "values": {"exfoliation_energy_meV_per_Å2": null, "exfoliation_energy_without_relaxing_the_layer_meV_per_Å2": 24.8, "layer_band_gap_eV": null, "layer_spacing_in_the_crystal_Å": 5.23, "shortest_contact_between_layers_Å": 2.31}, "structure": {"free_layer": {"layer_group_in_its_standard_setting": "pban", "cell": {"a": 10.242, "b": 10.323, "gamma": 90.0}, "columns": ["element", "x", "y", "height_Å"], "atoms": [["Zn", 0.25, 0.25, 0.0], ["Zn", 0.75, 0.75, 0.0], ["C", 0.0861, 0.01, -0.999], ["C", 0.4139, 0.49, -0.999], ["C", 0.5861, 0.99, -0.999], ["C", 0.9139, 0.51, -0.999], ["C", 0.0092, 0.4143, -0.997], ["C", 0.4908, 0.0857, -0.997], ["C", 0.5092, 0.5857, -0.997], ["C", 0.9908, 0.9143, -0.997], ["C", 0.0092, 0.0857, 0.997], ["C", 0.4908, 0.4143, 0.997], ["C", 0.5092, 0.9143, 0.997], ["C", 0.9908, 0.5857, 0.997], ["C", 0.0861, 0.49, 0.999], ["C", 0.4139, 0.01, 0.999], ["C", 0.5861, 0.51, 0.999], ["C", 0.9139, 0.99, 0.999], ["N", 0.095, 0.0954, -0.002], ["N", 0.405, 0.4046, -0.002], ["N", 0.595, 0.9046, -0.002], ["N", 0.905, 0.5954, -0.002], ["N", 0.095, 0.4046, 0.002], ["N", 0.405, 0.0954, 0.002], ["N", 0.595, 0.5954, 0.002], ["N", 0.905, 0.9046, 0.002], ["H", 0.155, 0.0212, -1.813], ["H", 0.345, 0.4788, -1.813], ["H", 0.655, 0.9788, -1.813], ["H", 0.845, 0.5212, -1.813], ["H", 0.0199, 0.3457, -1.81], ["H", 0.4801, 0.1543, -1.81], ["H", 0.5199, 0.6543, -1.81], ["H", 0.9801, 0.8457, -1.81], ["H", 0.0199, 0.1543, 1.81], ["H", 0.4801, 0.3457, 1.81], ["H", 0.5199, 0.8457, 1.81], ["H", 0.9801, 0.6543, 1.81], ["H", 0.155, 0.4788, 1.813], ["H", 0.345, 0.0212, 1.813], ["H", 0.655, 0.5212, 1.813], ["H", 0.845, 0.9788, 1.813], ["Cl", 0.25, 0.25, -2.348], ["Cl", 0.75, 0.75, -2.348], ["Cl", 0.25, 0.25, 2.348], ["Cl", 0.75, 0.75, 2.348]], "relaxed_in": "r²SCAN+rVV10"}, "bulk_crystal": {"origin_choice": 2, "cell": {"a": 10.051, "b": 10.456, "c": 10.112}, "sites": [["Zn", "4a", 0, 0.25, 0.25], ["C", "16i", 0.1456, 0.171, 0.5069], ["C", "16i", 0.2423, 0.1724, 0.6047], ["N", "16i", 0.1536, 0.2487, 0.4026], ["H", "16i", 0.0616, 0.1065, 0.5127], ["H", "16i", 0.2354, 0.1096, 0.6895], ["Cl", "8f", 0, 0.0182, 0.25]], "relaxed_in": "r²SCAN+rVV10", "starting_structure": "a measured one from the Crystallography Open Database"}}, "ground_state": {"method": "r²SCAN+rVV10", "program": "dft", "energy_above_hull_meV_per_atom": 248, "magnetic_order": "none"}, "notes_on_the_results": {"notes": ["The state of the free layer is in doubt, since its cell was still changing at our limit on its steps. So the relaxed layer's figures are unreliable, and none is given as a value. Its structure is given as its runs left it.", "The layer changes its shape when it's freed, with atoms moving by up to 0.6 Å.", "Where the edges lie is less sure than the gap, since other valleys may come close.", "In HSE06, by the DFT code, at the same positions and without spin–orbit coupling, the layer's gap is 3.72 eV, direct or nearly so. The crystal's gap in HSE06 is 3.60 eV."]}, "run_times": {"this_property": ["r²SCAN+rVV10 single point, 9 runs (46 atoms): from 11 s to 22 s (both of those: 54 k-points) on 16 vCPUs (AMD EPYC), summing to 2.2 min.", "r²SCAN+rVV10 relaxation in a fixed cell, 13 runs (46 atoms): from 18 s (9 k-points, cell with vacuum, 5 steps) to 43 s (54 k-points, 7 steps) on 16 vCPUs (AMD EPYC), summing to 5.6 min.", "r²SCAN+rVV10 single point with band energies, 2 runs (46 atoms, 9 k-points, cell with vacuum): 27 s (bands at 10 k-points) and 47 s (bands at 33 k-points) on 16 vCPUs (AMD EPYC).", "HSE06 single point with band energies (46 atoms, 4 k-points, bands at 1 k-point, cell with vacuum): 43 s on 32 vCPUs (AMD EPYC).", "HSE06 single point (46 atoms, 32 k-points): 24 s on 32 vCPUs (AMD EPYC).", "Together these used 3.0 vCPU-hours."]}}